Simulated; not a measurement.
{"material": "amorphous Si₇₅Na₂₅ oxide", "nominal_atomic_percent": {"Na": 9.52, "O": 61.9, "Si": 28.57}, "how_its_cells_were_made": "The learned potential PET-MAD-S 1.6 cooled 6 melts of about 101 atoms (starting temperature 4100 to 4400 K) at 90 to 97 K/ps, with its pressure corrected to DFT's, to 45% of their starting temperature, and then to 300 K in a few ps. VASP, in r²SCAN+rVV10 without spin, then relaxed each glass's atoms and volume at 0 K. Springs kept the hot anions from pairing. So fast a quench leaves more disorder than a real glass has, and the composition may really crystallise or unmix.", "cell": "Number 5 of 6. One cell's values scatter about the glass's.", "atoms_in_the_cell": {"Na": 10, "O": 63, "Si": 29}, "structure": {"method": "A learned potential's quench, last relaxed in r²SCAN+rVV10 by our DFT code.", "cubic_cell_side_angstrom": 11.315, "positions_angstrom": {"Na": [[10.96, 6.99, 8.75], [8.2, 1.61, 7.73], [9.9, 4.12, 8.55], [2.08, 8.26, 6.42], [0.58, 10.51, 3.73], [10.51, 9.87, 6.51], [11.2, 2.8, 4.77], [5.76, 3.56, 1.39], [7.36, 6.66, 7.49], [9.67, 9.82, 1.13]], "O": [[8.42, 6.87, 0.57], [10.18, 2.59, 6.92], [7.2, 8.73, 1.92], [5.97, 2.99, 5.87], [7.39, 1.05, 4.85], [6.37, 8.02, 5.86], [2.83, 8.56, 10.75], [3.82, 4.17, 4.83], [2.03, 6.28, 0.11], [5.76, 5.64, 5.87], [1.4, 4.63, 4.78], [4.18, 8.79, 5.46], [4.11, 7.31, 1.42], [1.34, 10.24, 5.94], [5.4, 0.79, 8.71], [10.38, 2.12, 0.4], [3.47, 0.81, 1.92], [1.41, 1.29, 11.15], [4.28, 4.84, 10.94], [10.74, 9.1, 8.69], [6.31, 6.18, 2.06], [3.77, 10.87, 10.99], [4.1, 4.21, 7.34], [1.21, 1.56, 6.38], [1.05, 7.25, 4.45], [2.47, 2.88, 3.12], [4.2, 4.74, 2.52], [9.47, 4.53, 11.12], [6.91, 5.13, 10.82], [3.49, 0.38, 6.87], [0.62, 6.29, 6.89], [8.06, 11.05, 2.66], [8.03, 2.8, 1.12], [10.7, 10.99, 10.64], [5.82, 10.52, 6.7], [10.89, 6.54, 2.4], [5.7, 3.3, 9.4], [2.72, 5.7, 9.02], [1.64, 10.48, 9.36], [4.05, 9.81, 8.65], [9.76, 10.97, 4.77], [5.18, 1.63, 0.01], [1.64, 8.1, 1.9], [3.29, 2.1, 9.5], [0.75, 2.51, 8.82], [5.7, 10.81, 1.52], [9.31, 4.44, 2.77], [1.81, 3.85, 10.74], [8.5, 6.91, 3.25], [9.33, 1.93, 3.38], [3.81, 6.82, 6.81], [8.8, 6.2, 9.22], [6.1, 10.0, 4.05], [10.3, 5.68, 4.85], [11.29, 11.32, 1.81], [2.6, 0.59, 4.4], [8.58, 2.48, 9.72], [10.91, 0.29, 8.08], [4.93, 1.72, 3.8], [2.04, 5.62, 2.67], [5.35, 5.92, 8.8], [4.56, 6.87, 3.99], [7.02, 3.21, 3.42]], "Si": [[4.88, 1.94, 9.72], [6.31, 2.2, 4.5], [1.79, 2.39, 10.05], [0.06, 1.76, 7.53], [2.71, 5.14, 10.55], [3.36, 1.55, 3.35], [6.72, 10.14, 2.57], [5.6, 4.81, 9.97], [1.09, 6.89, 2.86], [5.64, 9.45, 5.49], [11.29, 0.77, 0.45], [8.45, 5.73, 10.69], [4.53, 0.35, 0.82], [3.93, 5.69, 7.95], [2.14, 0.27, 5.95], [3.03, 9.93, 9.93], [4.66, 11.02, 7.73], [2.75, 4.43, 3.61], [0.56, 5.9, 5.38], [9.09, 2.9, 11.13], [9.75, 5.88, 3.35], [7.58, 7.16, 1.93], [4.93, 4.24, 5.94], [11.3, 10.47, 9.21], [8.47, 3.09, 2.65], [2.69, 7.62, 0.73], [4.93, 7.14, 5.56], [8.72, 0.51, 3.98], [4.74, 6.25, 2.51]]}}, "density": {"method": "The volume that VASP's r²SCAN+rVV10 gave after the learned potential's quench.", "known_error": "It was 4% from the measured density (root mean square) in 45 oxide glasses and dense films.", "g_per_cm3": 2.35}, "thermal_conductivity": {"method": "Calculated by the harmonic theory of Allen and Feldman, in r²SCAN+rVV10 without spin, by our plane-wave PAW DFT code. That relaxed the cell's atoms again at its volume, to 0.003 eV/Å, and found its force constants by perturbation theory, at 500 eV and Γ. They were interpolated to 4×4×4 wavevectors, with the long-ranged forces of the Born charges. A mode's diffusivity sums its couplings to the others by the heat flux, and we gave that sum's delta function a Gaussian's standard deviation of 1.4 meV, which is four spacings of the lower half of the modes. The modes have Bose–Einstein statistics, and the structure is frozen at every temperature. Anharmonicity, the long free paths of sound waves, any electrons' heat and a film's interfaces are left out.", "known_error": "It usually reads low, and it failed its check on films. For about 55 bulk oxide glasses at room temperature, it gave a median 0.8 of the measured value, and 0.65 to 1.1 for eight in ten. About a quarter of those were measured as diffusivities, which we multiplied by our own heat capacities. For 19 oxide and nitride films the median was 0.8 too, but that range was 0.5 to 1.6, and it predicted the changes between one laboratory's films no better than assuming none. In–Zn and In–Ga–Zn oxides read 0.45 to 0.75, and no oxide of Hf or Zr could be checked. Other temperatures are nearly unchecked, and the cold values can be much lower still, as Si₃N₄'s was at 100 K.", "at_300_k_w_per_m_k": 0.804, "along_x_y_and_z_at_300_k_w_per_m_k": [0.72, 0.817, 0.876], "by_temperature_w_per_m_k": {"100 K": 0.424, "150 K": 0.574, "200 K": 0.676, "250 K": 0.749, "300 K": 0.804, "400 K": 0.881, "500 K": 0.929, "600 K": 0.96}}, "dielectric_response": {"method": "Perturbation theory in r²SCAN+rVV10 by our DFT code, on a shifted 2×2×2 mesh, with the ions' part from the harmonic modes at Γ. One soft mode can dominate that part in a cell.", "known_error": "These weren't themselves checked against measurements. In 356 oxide cells both constants were a median 2% above those of a method in VASP, whose static constant erred by about 25% against measured oxides. That one was 1.6 to 1.8 times too high for five of nine films with much La or Zr, and only 0.4 to 0.6 of the four highest measured constants, those of Nb₂O₅, SrTa₂O₆, LaLuO₃ and a bismuth borate.", "electronic_dielectric_constant": 2.21, "static_dielectric_constant": 5.28, "mean_born_charges_e": {"Na": 1.09, "O": -1.6, "Si": 3.1}}, "run_times": ["r²SCAN+rVV10 relaxation, perturbation theory with a field and Allen–Feldman sums in our DFT code (102 atoms): 531 s on 16 vCPUs (AMD EPYC)."]}